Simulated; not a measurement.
{"formula": "Sc3SiC", "space_group": "Pm-3m", "property": "orbital make-up of the electronic states", "method": {"name": "r²SCAN, with Löwdin's projections of the states", "program": "our DFT code", "known_error": "In our tests on 61 crystals, our DFT code and VASP agreed within 0.05 eV on a centre and 1 point on a share nine times in ten, but another choice of orbitals often changes a share by 10 to 60% of itself, and typically moves a centre by 0.1 eV, or by 0.3 for an early metal's d and 0.7 for a metal's p."}, "notes": ["Our DFT code projects the states on free atoms' orbitals, made orthogonal by Löwdin's method, and our own script averages over energy, so counts and shares are approximate.", "A shell's centre is the mean energy of the middle 80% of its filled states, over all its element's atoms, and its marks are the means around their 10% and 90% points. Its count includes its share of the bonds, so a formally empty shell has one too.", "Energies are from the Fermi level, and states are counted down to −17 eV. A shell may have gaps between its marks, so its centre is a mean and needn't be a level. Weight in a distant band can pull a mark far out, and the centre too.", "Densities of states are of both spins, and are converged to about 5%, except beside narrow peaks and in dips. Those at the Fermi level are averaged over about 0.1 eV, so beside a steep edge they take in its tail.", "The rest of the states lies in shells that aren't named, such as most elements' outer s, or in no orbital, as between the atoms. Most metals' empty p shells aren't projected on, so their neighbours' counts and shares take in part of that weight.", "The d shell of Sc is wide enough to take in part of the neighbours' states, so its weight in the filled states and at the Fermi level can be too high."], "values": {"filled_shells": {"Sc 3d": {"electrons_per_atom": 1.8, "centre_eV": -2.6, "lower_mark_eV": null, "upper_mark_eV": -0.4}, "Si 3p": {"electrons_per_atom": 3.4, "centre_eV": -2.71, "lower_mark_eV": -4.3, "upper_mark_eV": -1.9}, "C 2p": {"electrons_per_atom": 3.5, "centre_eV": -3.06, "lower_mark_eV": -4.5, "upper_mark_eV": -2.1}}, "states_at_the_fermi_level_per_eV_per_atom": 0.47, "mean_states_per_eV_per_atom_in_ranges_from_the_fermi_level": {"−1.5 to 0 eV": 0.18, "−0.3 to 0 eV": 0.38, "0 to 0.3 eV": 0.49, "0 to 1.5 eV": 0.97}, "shares_at_the_fermi_level_percent": {"Sc 3d": 92, "C 2p": 1, "the rest": 6}, "states_at_the_fermi_level_per_eV_per_atom_of_its_element": {"Sc 3d": 0.72, "Si 3p": 0.01, "C 2p": 0.029}}, "structure": {"cell": {"a": 4.419}, "sites": [["Sc", "3c", 0, 0.5, 0.5], ["Si", "1a", 0, 0, 0], ["C", "1b", 0.5, 0.5, 0.5]], "relaxed_in": "r²SCAN", "starting_structure": "a calculated one, made by putting other elements into a structure from the Materials Project or the Crystallography Open Database and relaxing it with the learned potential PET-OMat"}, "ground_state": {"method": "r²SCAN", "program": "our DFT code", "energy_above_hull_meV_per_atom": 0, "magnetic_order": "none"}, "notes_on_the_results": {"notes": ["Part of Sc 3d lies far down, among the s bands, which pull its lower mark down to −7.0 eV, so that isn't given as a value.", "Within 1.5 eV of the Fermi level the density of states, per eV and atom and averaged over about 0.1 eV, is highest (2.25) at +1.40 eV. Within 1.5 eV of the Fermi level it is lowest (0.032) at −1.00 eV."]}, "run_times": {"this_property": ["Our DFT code, r²SCAN single point with density of states (5 atoms, 8×8×8 k-mesh, 15×15×15 k-mesh for the density of states): 7 s on 4 vCPUs (AMD EPYC)."]}}